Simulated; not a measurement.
{"formula": "NaY(SO4)2", "space_group": "P2_1/m", "property": "relaxed structure and formation energy", "method": {"name": "r²SCAN", "program": "dft", "known_error": "On oxides and halides in our tests, it missed measured formation enthalpies by 0.07 eV per atom and volumes by 1% on average. Its competing phases and elements may have used any of our builds. Put on one zero, their energies agreed within 0.13 meV per atom in nine of ten, but about one magnetic run in fifty ended in another state."}, "notes": ["A learned potential took the relaxation's first steps, and DFT finished it. No distortion of lower symmetry was looked for, except any that an order of spins or orbitals brings, so the crystal may be unstable against one.", "The hull is built from a list of measured and predicted phases of these elements, in the same method. Most of those were relaxed by a learned potential and then loosely by DFT, which in a few left the potential's cell as it was.", "In our tests the cohesive energies of 22 transition metals missed by 0.4 eV per atom on average, and a compound carries its elements' errors in proportion.", "A label such as S1 counts that element's sites, in the structure's order.", "The gap in r²SCAN is typically 20 to 30% too narrow, by our tests."], "structure": {"cell": {"a": 4.671, "b": 6.898, "c": 9.527, "beta": 97.32}, "sites": [["Na", "2e", 0.1348, 0.25, 0.3457], ["Y", "2e", 0.1516, 0.25, 0.8188], ["S", "2e", 0.6398, 0.25, 0.0719], ["S", "2e", 0.6658, 0.25, 0.5867], ["O", "2e", 0.322, 0.25, 0.0651], ["O", "2e", 0.3616, 0.25, 0.6171], ["O", "2e", 0.6707, 0.25, 0.435], ["O", "2e", 0.7, 0.25, 0.9209], ["O", "4f", 0.1801, 0.5802, 0.3418], ["O", "4f", 0.2334, 0.5773, 0.8544]], "relaxed_in": "r²SCAN", "before_relaxation": {"source": "a guess, made by putting other elements into another crystal's structure, and relaxing or resizing it with learned potentials", "space_group": "P2_1/m", "cell": {"a": 4.67, "b": 6.821, "c": 9.752, "beta": 97.32}, "sites": [["Na", "2e", 0.1244, 0.25, 0.3539], ["Y", "2e", 0.1436, 0.25, 0.8225], ["S", "2e", 0.6323, 0.25, 0.0721], ["S", "2e", 0.659, 0.25, 0.5941], ["O", "2e", 0.3145, 0.25, 0.0635], ["O", "2e", 0.3553, 0.25, 0.6241], ["O", "2e", 0.6658, 0.25, 0.4459], ["O", "2e", 0.6973, 0.25, 0.9254], ["O", "4f", 0.1866, 0.5785, 0.3356], ["O", "4f", 0.2422, 0.576, 0.8545]]}}, "values": {"formation_energy_eV_per_atom": -2.245, "energy_above_hull_meV_per_atom": 0, "cohesive_energy_eV_per_atom": 5.06, "band_gap_eV": 6.12, "gap_is_direct": false, "least_direct_gap_eV": 6.26, "density_g_per_cm3": 3.32, "volume_Å3_per_atom": 12.69, "magnetic_order": "none", "dimensions_of_bonding": 3, "is_polar": false, "nearest_neighbours_Å": {"S–O": 1.45, "Y–O": 2.27, "Na–O": 2.29}, "neighbours": {"Na": "8 O at 2.29 to 2.92 Å", "Y": "8 O at 2.27 to 2.62 Å", "S1 and S2": "4 O at 1.45 to 1.50 Å", "O1, O2 and O6": "1 S at 1.47 to 1.49 Å, 1 Y at 2.27 to 2.38 Å and 1 Na at 2.67 to 2.92 Å", "O3": "1 S at 1.45 Å and 2 Na at 2.43 and 2.54 Å", "O4": "1 S at 1.50 Å and 2 Y at 2.43 and 2.62 Å", "O5": "1 S at 1.49 Å, 1 Na at 2.29 Å and 1 Y at 2.35 Å"}, "shortest_distances_of_other_pairs_Å": {"Na–S": 3.16, "Na–Y": 3.95}, "lowest_mixture_of_other_formulas": [{"formula": "Y2(SO4)3", "space_group": "Pbcn", "share_of_atoms": 0.708, "formation_energy_eV_per_atom": -2.321, "structure_is_from": "the Materials Project"}, {"formula": "Na2SO4", "space_group": "Fddd", "share_of_atoms": 0.292, "formation_energy_eV_per_atom": -1.969, "structure_is_from": "the Materials Project"}], "energy_above_that_mixture_meV_per_atom": -26}, "measured": ["Measured: density 3.311 g/cm³ (monoclinic, X-ray density, powder XRD)."], "notes_on_the_results": {"notes": ["Through its 8 O, Na shares edges with 2 Y and 2 S, and corners with 2 Na, 2 Y and 4 S. Through its 8 O, Y shares edges with 2 Na and 2 S, and corners with 2 Na, 2 Y and 4 S. Through its 4 O, S1 shares edges with 1 Na and 1 Y, and corners with 1 Na and 3 Y. Through its 4 O, S2 shares edges with 1 Na and 1 Y, and corners with 3 Na and 1 Y.", "The formation energy is relative to bcc Na, hcp Y (ferromagnetic in r²SCAN, unlike the real metal; the moments lower that metal by about 40 meV per Y atom), orthorhombic S₈ and O₂ molecules.", "Another structure of this formula, one built by analogy with a form of NaNdS₂O₈, in space group P-1, lies 5 meV per atom above the crystal, which counts as a tie, and its volume is about 6% smaller.", "No moments survive from a start with parallel spins.", "The band gap is indirect, from the zone-boundary point k = (0.5, 0, 0) to the zone-boundary point k = (0, 0.5, 0.5). The least direct gap lies at a point near k = (0.5, 0.39, −0.01). Here k is in the reciprocal axes of the conventional cell."]}, "run_times": {"relaxation_and_ground_state": ["The learned potential PET-MAD, first guess at the structure, which DFT may not use (24 atoms): 12 s on 4 vCPUs (Intel Xeon).", "r²SCAN single point (24 atoms, 30 k-points, spin-polarised): 13 s on 4 vCPUs (Intel Xeon).", "r²SCAN single point (24 atoms, 126 k-points): 7 s on 16 vCPUs (AMD EPYC).", "r²SCAN relaxation (24 atoms, 30 k-points, 6 steps): 7 s on 16 vCPUs (AMD EPYC).", "r²SCAN single point with band energies, 3 runs (24 atoms, 30 k-points): from 8 s (bands at 64 k-points) to 14 s (bands at 92 k-points) on 16 vCPUs, summing to 31 s.", "r²SCAN single point with band energies, 2 runs (24 atoms, 30 k-points): 16 s (bands at 9 k-points) and 21 s (bands at 19 k-points) on 4 vCPUs (Intel Xeon).", "Together these used 16 vCPU-minutes."]}}